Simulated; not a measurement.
{"molecule": "TaHF2", "what": "The cross section and rate for the ionisation of difluorohydridotantalum by electrons, with its polarisability, in the gas", "formula": "HF2Ta", "about": "Each species is calculated as one molecule in vacuum, in its lowest form found. Molecules are chosen to fill series, and some have never been made.", "series": ["The ions of MHF2, in the gas", "The ions of TaF2X, in the gas", "The ions of TaHₙF2, in the gas", "The ions of TaH₃₋ₙFₙ, in the gas", "The ions of TaHFₙ, in the gas"], "method": {"structure": "The lowest form found of the neutral, a triplet, from starts that the learned potential OrbMol-v2 proposed. It was relaxed in ωB97X-D3(BJ), in PySCF.", "cross_section": "The binary-encounter-Bethe (BEB) model of Kim and Rudd (Phys. Rev. A 50, 3954), a formula with no fitted constant, on the binding and kinetic energies of Hartree–Fock orbitals from PySCF 2.15.1. Those are in def2-TZVP. The level with the largest share (100%) of the orbital that ωB97X-D3(BJ)'s ion lacks is moved to ωB97M-V's vertical ionisation energy, as is any that lies above that, and the others keep Hartree–Fock's energies, which are often too deep. The rates depend strongly on those levels, so they're rougher than the peak. It's the total over all the ions that a collision gives, but leaves out excitation followed by autoionisation. Orbitals of like energies are listed together. Atoms beyond Ne have that basis uncontracted, and SBKJC core potentials, after Huo and Kim (Chem. Phys. Lett. 319, 576). Ionisation from those cores is left out.", "on_G₀W₀'s_levels": "The same sum, on ωB97X-D3(BJ)'s orbitals in that basis, with their binding energies from PySCF's G₀W₀ (density-fitted, by analytic continuation), and with no level moved. Each estimates a band of the photoelectron spectrum, without spin–orbit coupling, though beyond about 20 eV a real band often breaks up into satellites. Levels that DFT puts deeper than 40 eV only keep DFT's energies, and are marked so. A level's make-up is Löwdin's, in the free atoms' orbitals. Each spin has levels of its own, which only roughly stand for the ion's multiplets.", "dipole_and_polarisability": "ωB97M-V without its VV10 term, in PySCF, with all electrons in x2c-TZVPPall and diffuse functions. The polarisability is the electronic part alone, from the dipole in small static fields."}, "checks_against_measurements": ["On 1 measured peak cross section of a transition metal's compound, BEB on Hartree–Fock's levels is off by 0.30 Å² (2.0%), but that is too few to judge. BEB on G₀W₀'s levels is off by 9.7%.", "The rates, and the cross sections away from the peak, aren't checked.", "On 23 measured first photoelectron bands of transition metals' compounds (mostly closed shells), G₀W₀ is off by a mean of 0.25 eV (2.6%) and at most 0.7 eV, which passes the limit of 5% that was set beforehand. Their deeper levels aren't checked.", "On 16 measured polarisabilities (of hydrides, halides, three metallocenes and OsO4), ωB97M-V is off by a mean of 0.31 Å³ (3.6%), which passes the limit of 6% that was set beforehand, as do its trends. It had no case like this one, so this counts as unchecked."], "doubts": ["Some of these results are doubtful; see the notes after them."], "vertical_ionisation_energy_eV": {"ωB97M-V": 8.44, "PBE0-D3(BJ)": 8.52, "r²SCAN-D4": 8.46, "B2GP-PLYP-D3(BJ)": 8.39, "CCSD(T)": 8.41}, "Hartree–Fock_orbitals_[binding_eV,kinetic_eV,electrons]": [[9.6, 31.0, 1], [9.7, 41.8, 1, "moved to the ionisation energy"], [12.4, 19.0, 2], [17.5, 82.5, 6], [18.0, 79.1, 4], [19.3, 80.1, 2], [41.3, 106.0, 2], [42.5, 104.5, 2], [48.4, 47.8, 2], [51.6, 47.4, 4], [89.1, 35.9, 2], [715.2, 1013.4, 4]], "BEB_cross_section_Å²": {"10 eV": 0.161, "12 eV": 0.48, "15 eV": 1.16, "20 eV": 2.31, "30 eV": 4.33, "50 eV": 6.0, "70 eV": 6.58, "100 eV": 6.67, "200 eV": 5.71, "500 eV": 3.6, "1000 eV": 2.25}, "its_peak": {"eV": 89, "Å²": 6.69}, "BEB_rate_coefficient_for_Maxwellian_electrons_m³_per_s": {"kT = 2 eV": {"value": 2.5e-16, "with_the_methods'_highest_and_lowest_ionisation_energies": [2.4e-16, 2.5e-16]}, "kT = 3 eV": {"value": 1.6e-15, "with_the_methods'_highest_and_lowest_ionisation_energies": [1.6e-15, 1.7e-15]}, "kT = 5 eV": {"value": 9.3e-15, "with_the_methods'_highest_and_lowest_ionisation_energies": [9.2e-15, 9.3e-15]}, "kT = 10 eV": {"value": 4.5e-14, "with_the_methods'_highest_and_lowest_ionisation_energies": [4.5e-14, 4.5e-14]}}, "on_G₀W₀'s_levels": {"G₀W₀_levels_[binding_eV,kinetic_eV,electrons,make-up]": [[8.1, 40.9, 1, "95% Ta 5d"], [8.7, 30.3, 1, "68% Ta 5d, 30% Ta 6s"], [11.6, 19.7, 1, "62% H 1s"], [12.0, 20.8, 1, "59% H 1s, 20% Ta 5d"], [15.4, 83.7, 6, "96% F 2p"], [16.0, 78.8, 4, "86% F 2p"], [17.1, 80.5, 2, "86% F 2p"], [35.9, 109.4, 2, "92% F 2s"], [36.7, 106.0, 2, "86% F 2s"], [44.7, 47.0, 2, "98% Ta 5p", "DFT's"], [46.4, 46.6, 4, "96% Ta 5p", "DFT's"], [80.1, 36.4, 2, "99% Ta 5s", "DFT's"], [673.9, 1012.9, 4, "100% F 1s", "DFT's"]], "BEB_cross_section_Å²": {"10 eV": 0.301, "12 eV": 0.694, "15 eV": 1.49, "20 eV": 3.08, "30 eV": 5.31, "50 eV": 7.13, "70 eV": 7.72, "100 eV": 7.75, "200 eV": 6.54, "500 eV": 4.08, "1000 eV": 2.54}, "its_peak": {"eV": 85, "Å²": 7.8}, "BEB_rate_coefficient_for_Maxwellian_electrons_m³_per_s": {"kT = 2 eV": 3.7e-16, "kT = 3 eV": 2.3e-15, "kT = 5 eV": 1.2e-14, "kT = 10 eV": 5.6e-14}, "agreement": "Its first level, at 8.13 eV, is 4% below ωB97M-V's vertical ionisation energy without its spin–orbit shift. Its peak is 17% above that on Hartree–Fock's levels, and its rate at kT = 3 eV is 39% above theirs."}, "in_ωB97M-V": {"dipole_moment_D": 0.7, "mean_polarisability_Å³": 6.95}, "atoms_in_ωB97X-D3(BJ)_Å": "Ta 0.000 0.000 0.000; H -1.144 -0.648 -1.174; F 1.679 -0.773 -0.301; F -0.890 1.219 1.111", "notes_on_the_results": {"doubts": ["The singlet of TaHF2 lies too close to its triplet to be sure of its spin."]}, "run_times": ["ωB97X-D3(BJ) relaxations of a neutral species, with its vibrations, and its single points in four functionals and with spin–orbit coupling, and its ions at that structure, its Hartree–Fock orbitals and its dipole in small fields, in PySCF (4 atoms): 479 s on 4 vCPUs (AMD EPYC).", "ωB97X-D3(BJ) single points of a neutral and its cation, with the neutral's Hartree–Fock orbitals and G0W0 levels, in PySCF (4 atoms): 24 s on 4 vCPUs (Intel Xeon)."]}